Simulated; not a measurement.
{"formula": "Sr2AgAl3", "space_group": "Cm", "property": "relaxed structure and formation energy", "method": {"name": "r²SCAN", "program": "dft", "known_error": "On alloys and other crystals with few anions or none in our tests, it missed measured formation enthalpies by 0.05 eV per atom and volumes by 1.5% on average. Its competing phases and elements may have used one too. Put on one zero, their energies agreed within 0.13 meV per atom in nine of ten, but about one magnetic run in fifty ended in another state."}, "notes": ["A learned potential took the relaxation's first steps, and DFT finished it. No distortion of lower symmetry was looked for, except any that an order of spins or orbitals brings, so the crystal may be unstable against one.", "The hull is built from a list of measured and predicted phases of these elements, in the same method. Most of those were relaxed by a learned potential and then loosely by DFT, which in a few left the potential's cell as it was.", "In our tests the cohesive energies of 22 transition metals missed by 0.4 eV per atom on average, and a compound carries its elements' errors in proportion.", "The states at the Fermi level are averaged over about 0.1 eV.", "A label such as Sr1 counts that element's sites, in the structure's order.", "The formation energy is relative to fcc Sr (ferromagnetic in r²SCAN, unlike the real metal; the moments lower that metal by about 8 meV per Sr atom), fcc Ag and fcc Al.", "Our list of phases has no other structure of this formula, so none was compared."], "structure": {"cell": {"a": 11.195, "b": 4.707, "c": 7.885, "beta": 133.1}, "sites": [["Sr", "2a", 0, 0, 0], ["Sr", "2a", 0.1029, 0, 0.6103], ["Ag", "2a", 0.3862, 0, 0.5809], ["Al", "2a", 0.3914, 0, 0.2064], ["Al", "2a", 0.7143, 0, 0.3995], ["Al", "2a", 0.7179, 0, 0.0405]], "relaxed_in": "r²SCAN", "before_relaxation": {"source": "a calculated one from the Alexandria database", "space_group": "Cm", "cell": {"a": 11.193, "b": 4.747, "c": 7.861, "beta": 132.96}, "sites": [["Sr", "2a", 0, 0, 0], ["Sr", "2a", 0.1016, 0, 0.607], ["Ag", "2a", 0.3863, 0, 0.5811], ["Al", "2a", 0.3898, 0, 0.2028], ["Al", "2a", 0.7136, 0, 0.3974], ["Al", "2a", 0.7161, 0, 0.0368]]}}, "values": {"formation_energy_eV_per_atom": -0.279, "energy_above_hull_meV_per_atom": 20, "cohesive_energy_eV_per_atom": 3.15, "band_gap_eV": 0.0, "states_at_fermi_level_per_eV_per_atom": 0.63, "unenhanced_sommerfeld_coefficient_mJ_per_K2_per_mol_of_atoms": 1.49, "density_g_per_cm3": 3.99, "volume_Å3_per_atom": 25.28, "magnetic_order": "none", "dimensions_of_bonding": 3, "is_polar": true, "nearest_neighbours_Å": {"Ag–Al": 2.74, "Al–Al": 2.75, "Sr–Al": 3.24, "Sr–Ag": 3.27}, "neighbours": {"Sr1": "9 Al at 3.24 to 3.52 Å, 3 Ag (2 at 3.51 and 1 at 3.55 Å) and 4 Sr (1 at 3.95, 2 at 4.01 and 1 at 4.11 Å)", "Sr2": "3 Ag (2 at 3.27 and 1 at 3.33 Å), 9 Al at 3.31 to 3.57 Å and 4 Sr (1 at 3.95, 2 at 4.01 and 1 at 4.11 Å)", "Ag": "4 Al (2 at 2.74, 1 at 2.92 and 1 at 2.99 Å) and 6 Sr at 3.27 to 3.55 Å", "Al1": "3 Al (2 at 2.75 and 1 at 2.80 Å), 1 Ag at 2.99 Å and 6 Sr at 3.31 to 3.52 Å", "Al2": "2 Ag at 2.74 Å, 2 Al at 2.80 and 2.86 Å and 6 Sr at 3.30 to 3.56 Å", "Al3": "3 Al (2 at 2.75 and 1 at 2.86 Å), 1 Ag at 2.92 Å and 6 Sr at 3.24 to 3.57 Å"}, "lowest_mixture_of_other_formulas": [{"formula": "SrAl2", "space_group": "Imma", "share_of_atoms": 0.6, "formation_energy_eV_per_atom": -0.3, "structure_is_from": "the Materials Project"}, {"formula": "SrAg", "space_group": "Pnma", "share_of_atoms": 0.2, "formation_energy_eV_per_atom": -0.289, "structure_is_from": "the Materials Project"}, {"formula": "SrAg2Al3", "space_group": "P6/mmm", "share_of_atoms": 0.2, "formation_energy_eV_per_atom": -0.302, "structure_is_from": "Alexandria"}], "energy_above_that_mixture_meV_per_atom": 20}, "notes_on_the_results": {"notes": ["The relaxed crystal is itself among the listed phases, one from Alexandria.", "No lower state came from starting with parallel or opposed spins. The first, coarse run had moments, which died in the relaxation."]}, "run_times": {"relaxation_and_ground_state": ["The learned potential PET-MAD, first guess at the structure, which DFT may not use (6 atoms): 11 s on 4 vCPUs (Intel Xeon).", "r²SCAN single point, 7 runs (6 atoms): from 13 s (240 k-points, light settings) to 38 s (240 k-points, spin-polarised, light settings) on 4 vCPUs (AMD EPYC), summing to 2.8 min.", "r²SCAN single point, 4 runs (12 atoms, spin-polarised, light settings): from 16 s (120 k-points) to 28 s (128 k-points) on 16 vCPUs (AMD EPYC), summing to 94 s.", "r²SCAN relaxation, 2 runs (6 atoms, 256 k-points, spin-polarised, 6 steps): 22 to 27 s each on 16 vCPUs (AMD EPYC).", "r²SCAN single point with band energies (6 atoms, 320 k-points, bands at 403 k-points): 17 s on 16 vCPUs (AMD EPYC).", "Together these used 55 vCPU-minutes."]}}